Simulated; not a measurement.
{"formula": "HgCd2Te2Se", "space_group": "Cmc2_1", "property": "Raman spectrum", "method": {"name": "harmonic modes at Γ, from force constants by displacements in r²SCAN+rVV10, and Born charges and Raman tensors by perturbation theory in r²SCAN, with Placzek's formula for a powder's areas at 532 nm and 300 K, off resonance", "program": "The DFT code, with our own scripts for the modes, their symmetries and their areas", "known_error": "In our tests on 40 insulators, half of 110 measured Raman lines were met within 1.4%, and nine in ten within 7%."}, "notes": ["Strongest means of largest area. Widths aren't calculated, and a narrow line may stand taller.", "Only a few kinds of bond are examined in naming a mode's motion, so it may also stretch others.", "Stability away from Γ wasn't calculated.", "The values leave out spin–orbit coupling.", "The remaining notes are on the crystal's structure and ground state.", "Without spin–orbit coupling, a narrow gap in r²SCAN+rVV10 of a compound of Sb, Te, Hg or Tl can be too wide as well as too narrow.", "With spin–orbit coupling a gap in r²SCAN+rVV10 is usually too narrow, so it needn't be nearer the real one than the gap without."], "caution": "Some of these results are doubtful; see the notes after them.", "structure": {"cell": {"a": 13.528, "b": 7.801, "c": 7.404}, "sites": [["Hg", "4a", 0, 0.1631, 0], ["Cd", "8b", 0.158, 0.3232, 0.4751], ["Te", "8b", 0.1656, 0.3336, 0.8561], ["Se", "4a", 0, 0.1575, 0.361]], "relaxed_in": "r²SCAN+rVV10", "starting_structure": "a calculated one from the Alexandria database"}, "values": {"lines_allowed_by_symmetry": 33, "strongest_line_cm-1": null, "strongest_line_percent_of_area": null, "strongest_line_efficiency_1e-9_per_cm_per_sr": null, "total_efficiency_1e-9_per_cm_per_sr": null, "lines": [{"frequency_cm-1": 20, "symmetry": "A1", "area_percent_of_strongest": null, "kinetic_energy_and_motion": "Hg 58%, Cd 16%, Te 16%"}, {"frequency_cm-1": 22, "symmetry": "A2", "area_percent_of_strongest": null, "kinetic_energy_and_motion": "Hg 45%, Te 28%, Cd 22%"}, {"frequency_cm-1": 32, "symmetry": "A1", "area_percent_of_strongest": null, "kinetic_energy_and_motion": "Hg 40%, Cd 32%, Te 24%"}, {"frequency_cm-1": 34, "symmetry": "B2", "area_percent_of_strongest": null, "kinetic_energy_and_motion": "Hg 61%, Cd 18%"}, {"frequency_cm-1": 36, "symmetry": "B1", "area_percent_of_strongest": null, "kinetic_energy_and_motion": "Hg 39%, Cd 37%"}, {"frequency_cm-1": 40, "symmetry": "A1", "area_percent_of_strongest": null, "kinetic_energy_and_motion": "Cd 49%, Te 27%, Hg 22%"}, {"frequency_cm-1": 41, "symmetry": "A2", "area_percent_of_strongest": null, "kinetic_energy_and_motion": "Cd 48%, Te 29%, Hg 18%"}, {"frequency_cm-1": 42, "symmetry": "B2", "area_percent_of_strongest": null, "kinetic_energy_and_motion": "Cd 38%, Hg 34%, Te 21%"}, {"frequency_cm-1": 44, "symmetry": "B1", "area_percent_of_strongest": null, "kinetic_energy_and_motion": "Cd 64%, Te 36%"}, {"frequency_cm-1": 46, "symmetry": "A2", "area_percent_of_strongest": null, "kinetic_energy_and_motion": "Cd 63%, Te 25%"}, {"frequency_cm-1": 93, "symmetry": "B2", "area_percent_of_strongest": null, "kinetic_energy_and_motion": "Hg 42%, Cd 29%, Te 28%"}, {"frequency_cm-1": 98, "symmetry": "A2", "area_percent_of_strongest": null, "kinetic_energy_and_motion": "Cd 58%, Hg 22%, Te 17%"}, {"frequency_cm-1": 99, "symmetry": "B1", "area_percent_of_strongest": null, "kinetic_energy_and_motion": "Cd 61%, Hg 20%"}, {"frequency_cm-1": 103, "symmetry": "A1", "area_percent_of_strongest": null, "kinetic_energy_and_motion": "Cd 55%, Hg 26%, Se 18%"}, {"frequency_cm-1": 104, "symmetry": "B2", "area_percent_of_strongest": null, "kinetic_energy_and_motion": "Cd 59%, Te 21%, Hg 18%"}, {"frequency_cm-1": 127, "symmetry": "A2", "area_percent_of_strongest": null, "kinetic_energy_and_motion": "Te 77%"}, {"frequency_cm-1": 127, "symmetry": "A1", "area_percent_of_strongest": null, "kinetic_energy_and_motion": "Te 78%"}, {"frequency_cm-1": 128, "symmetry": "B1", "area_percent_of_strongest": null, "kinetic_energy_and_motion": "Te 79%"}, {"frequency_cm-1": 135, "symmetry": "B1", "area_percent_of_strongest": null, "kinetic_energy_and_motion": "Te 53%, Cd 45%"}, {"frequency_cm-1": 137, "symmetry": "A1", "area_percent_of_strongest": null, "kinetic_energy_and_motion": "Cd 42%, Te 36%, Se 18%"}, {"frequency_cm-1": 137, "symmetry": "B2", "area_percent_of_strongest": null, "kinetic_energy_and_motion": "Te 50%, Cd 44%"}, {"frequency_cm-1": 138, "symmetry": "A2", "area_percent_of_strongest": null, "kinetic_energy_and_motion": "Te 59%, Cd 36%"}, {"frequency_cm-1": 138, "symmetry": "B2", "area_percent_of_strongest": null, "kinetic_energy_and_motion": "Te 49%, Se 31%, Cd 17%"}, {"frequency_cm-1": 148, "symmetry": "A2", "area_percent_of_strongest": null, "kinetic_energy_and_motion": "Te 63%, Cd 36%"}, {"frequency_cm-1": 149, "symmetry": "A1", "area_percent_of_strongest": null, "kinetic_energy_and_motion": "Te 59%, Cd 36%"}, {"frequency_cm-1": 149, "symmetry": "B2", "area_percent_of_strongest": null, "kinetic_energy_and_motion": "Te 63%, Cd 35%"}, {"frequency_cm-1": 150, "symmetry": "B1", "area_percent_of_strongest": null, "kinetic_energy_and_motion": "Te 65%, Cd 35%"}, {"frequency_cm-1": 159, "symmetry": "A1", "area_percent_of_strongest": null, "kinetic_energy_and_motion": "Se 64%, Te 17%; stretches Hg–Se"}, {"frequency_cm-1": 161, "symmetry": "B2", "area_percent_of_strongest": null, "kinetic_energy_and_motion": "Se 62%, Te 20%; stretches Hg–Se"}, {"frequency_cm-1": 174, "symmetry": "B2", "area_percent_of_strongest": null, "kinetic_energy_and_motion": "Se 78%, Cd 17%; stretches Cd–Se and Hg–Se"}, {"frequency_cm-1": 174, "symmetry": "A1", "area_percent_of_strongest": null, "kinetic_energy_and_motion": "Se 68%, Cd 23%; stretches Cd–Se and Hg–Se"}, {"frequency_cm-1": 182, "symmetry": "A2", "area_percent_of_strongest": null, "kinetic_energy_and_motion": "Se 68%, Cd 30%; stretches Cd–Se"}, {"frequency_cm-1": 185, "symmetry": "B1", "area_percent_of_strongest": null, "kinetic_energy_and_motion": "Se 66%, Cd 27%; stretches Cd–Se"}], "optical_modes_by_where_symmetry_allows_them": {"Raman": "8A2", "Raman and infrared": "9A1 + 7B1 + 9B2"}, "mean_electronic_permittivity": 8.49}, "ground_state": {"method": "r²SCAN+rVV10", "program": "dft", "energy_above_hull_meV_per_atom": 35, "magnetic_order": "none"}, "notes_on_the_results": {"notes": ["In r²SCAN+rVV10 the least direct gap is only 0.59 eV, under our limit of 0.7 eV, below which a response of third order depends strongly on the gap, and may not be converged. So the lines' areas are unsettled, and nothing that rests on them counts as a value.", "Its lines under 50 cm⁻¹ aren't counted among the strongest, in the shares or in the efficiencies. They lie close to the laser's own line, and their areas go nearly as the inverse square of an unsure frequency. As calculated, and in percent of the strongest line above 50 cm⁻¹, those areas are 154 at 20, 15 at 22, 163 at 32, 45 at 34, 58 at 36, 68 at 40, 131 at 41, 3 at 42, 2 at 44 and 22 at 46 cm⁻¹.", "By the unsettled areas, the line of largest area above 50 cm⁻¹, at 127 cm⁻¹ and of symmetry A1, has an efficiency of 596 × 10⁻⁹ per cm and steradian, and 30% of the area of all the transverse lines above 50 cm⁻¹. Together, they have 2008 × 10⁻⁹ per cm and steradian.", "The line at 103 cm⁻¹ is 76% as strong as the strongest, so the calculation's error could make them change places.", "A spectrum might not resolve the strongest and the lines at 126.9 and 127.9 cm⁻¹. As one line, they would have an efficiency of 734 × 10⁻⁹ per cm and steradian, but only vibrations that symmetry makes equal count as one line here.", "In the vibration at 127 cm⁻¹, with the largest move of an atom taken as 0.1 Å, the first-order changes of length include 0.00 to +0.02 Å for Hg–Se (2.67 to 2.70 Å long, and changing most at 2.70), −0.12 Å for Hg–Te (2.81 Å long) and −0.01 to +0.07 Å for Cd–Te (2.82 Å long).", "With a least direct gap of only 0.59 eV in r²SCAN+rVV10, the Raman strengths are rough, and in our test a gap of 1.2 eV gave ZnO the wrong strongest line. They grow fast as a gap narrows, so any error in the gap shows in them, and a laser of 2.33 eV that is near the real gap, or above it, gives other strengths, by resonance.", "Polar modes are given at their transverse frequencies, with only the Raman area that is scattered within about 15 cm⁻¹ of those. Their longitudinal and oblique waves scatter at other frequencies, up to 195 cm⁻¹, and are left out of the lines, the total and the shares."]}, "run_times": {"this_property": ["r²SCAN+rVV10 finite-difference Γ-point phonons with their ground state (12 atoms, 5×5×5 k-mesh): 5.2 min on 16 vCPUs (AMD EPYC).", "r²SCAN DFPT permittivity and Born charges with their ground state (12 atoms, 5×5×5 k-mesh, further k-points of its own for the field's response): 9.0 min on 4 vCPUs (Intel Xeon Platinum 8488C).", "r²SCAN DFPT Raman tensors and χ⁽²⁾ with their ground state (12 atoms, 3×3×3 k-mesh, 6×6×6 k-mesh for the density and further k-points of its own for the field's response): 66 min on 16 vCPUs (AMD EPYC).", "Together these used 20 vCPU-hours."]}}